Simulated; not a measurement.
{"formula": "TlAg2SrF8", "space_group": "P2/m", "property": "magnetocrystalline anisotropy and orbital moments", "method": {"name": "r²SCAN with spin–orbit coupling, by second variation with a local stand-in for r²SCAN's exchange–correlation kernel in the spins' response", "program": "dft", "known_error": "On 20 ferromagnetic metals in our tests, given their measured structures and orders, it had the measured easy direction for 15 and the anisotropy constant within a factor of two for 10, but another order can reverse its sign."}, "notes": ["These values belong to the calculated collinear order, which may well not be the real one, and another order would have others.", "The finest k-mesh has 2,016 points, with 103 empty bands and a smearing of 0.1 eV.", "An element's sites are numbered as they come in the structure.", "The remaining notes are on the crystal's structure and ground state.", "Without a U, r²SCAN can turn an insulating oxide or halide with moments into a metal.", "r²SCAN can give a metal moments that are too large, or that the real one lacks, and can choose the wrong order."], "caution": "The crystal's structure or ground state is in some doubt; see the notes after the results.", "values": {"anisotropy_constant_MJ_per_m3": null}, "structure": {"cell": {"a": 5.538, "b": 4.071, "c": 7.71, "beta": 93.92}, "sites": [["Tl", "1a", 0, 0, 0], ["Ag", "2n", 0.4975, 0.5, 0.2466], ["Sr", "1c", 0, 0, 0.5], ["F", "2m", 0.2388, 0, 0.241], ["F", "2m", 0.2421, 0, 0.7872], ["F", "2n", 0.2329, 0.5, 0.0161], ["F", "2n", 0.2586, 0.5, 0.518]], "relaxed_in": "r²SCAN", "starting_structure": "a calculated one from the Alexandria database"}, "ground_state": {"method": "r²SCAN", "program": "dft", "energy_above_hull_meV_per_atom": 37, "magnetic_order": "ferromagnetic", "kind_of_order_is_decided_in_this_method": false}, "notes_on_the_results": {"notes": ["None of the figures below is given as a value, since it is an oxide or a halide that comes out as a metal, which is often false and then spoils the anisotropy.", "Spin–orbit coupling is added to the collinear state by second variation. In r²SCAN the spin moments within atomic spheres are Ag 0.33, F3 0.06, F4 0.08 μB. The net spin moment gives μ₀M = 0.07 T.", "The easiest direction comes out as [1 0 0.93]. Spins along [1 0 −0.53] cost 0.88 meV per magnetic atom more, and along b, the hardest, 1.24. The barrier between the first two is K = 1.62 MJ/m³, to within about 0.02 from the k-points and their smearing.", "Orbital moments within atomic spheres, in second variation, with the spins along [1 0 0.93] and then along [1 0 −0.53], and positive where parallel to the atom's spin: Ag 0.013 and 0.122; F3 0.000 and −0.003; F4 0.001 and −0.004 μB.", "The remaining notes are on the crystal's structure and ground state.", "The magnetic order is undecided, since the lowest states are too close to rank with confidence.", "The ground state's Fermi level lies about 0.3 eV above a gap of about 0.4 eV, with 1 electron between them for every 12 atoms, and about 0.2 eV below a gap of about 1.0 eV, with 1 hole between them for every 12 atoms."]}, "run_times": {"this_property": ["r²SCAN single point with force-theorem magnetic anisotropy, 2 runs (12 atoms, 252 k-points, spin-polarised): 70 s and 4.5 min (2,016-point k-mesh for the non-self-consistent bands) on 16 vCPUs (Intel Xeon).", "pymatgen, Ewald sums of magnetic dipoles: 1 s on 4 vCPUs (AMD EPYC).", "Together these used 90 vCPU-minutes."]}}